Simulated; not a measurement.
{"material": "amorphous SrTiO₃", "defect": "Ba in place of Sr", "method": "These results are calculated by density functional theory, in the hybrid HSE06 unless a key names another functional. The film is modelled by 6 periodic cells, with no surface, which were chosen from 8 for a low energy and a wide gap. First the learned potential PET-MAD-S 1.6 quenched them from the melt at about 60 K/ps, with springs to keep hot anions from pairing. r²SCAN then aged each by keeping whichever of over 100 local disturbances lowered it, and r²SCAN+rVV10 relaxed it to zero stress. Plain r²SCAN then relaxed its atoms once more. Each site is a random Sr atom of a cell. The film only relaxes about the defect, and isn't melted or annealed with it, so an impurity that was there during growth may be bonded otherwise. Our plane-wave PAW DFT code relaxed each charge at fixed volume and spin, first in r²SCAN (500 eV) from distorted starts and from the neighbouring charges' structures, and then in HSE06 (450 eV) from the best of those, at Γ. Spin–orbit coupling and zero-point motion are left out. Charged cells have Kumagai and Oba's correction, and vertical levels that of Gake et al., both in our own code, with the film's dielectric constants from perturbation theory in r²SCAN, at Γ in one to three of its cells.", "known_error": "In our tests, mostly on vacancies, H and main-group guests in oxides and nitrides, a site's thermodynamic level in HSE06 moved by 0.05 eV in VASP at the same structures (root mean square), by 0.2 in a cell four times as large, and by 0.2 with 60% more starts, which moved a mean of six sites by 0.1. Most hardly moved, and a few by 1 eV or more. Those starts moved HSE06's vertical levels by 0.4 eV, and formation energies in both HSE06 and r²SCAN by 0.2, apart from two sites in Si₃N₄. Where we compared them, HSE06's gaps of such cells lay from about 1.5 eV under measured ones (SiO₂ and AlN) to about 1 over (Nb₂O₅), so whether a level near an edge is in a real film's gap isn't settled.", "check_against_measurements": "In HSE06, eleven vertical levels in amorphous oxides were 0.9 eV from measured absorption, photoemission and detrapping energies (root mean square), which misses our bar of 0.6, though an absorption also has the attraction that these leave out. The error in a change was 1.2 eV, against 2.1 for predicting none. HSE06's thermodynamic levels in two silicate glasses failed against redox potentials in melts: under 80% of pairs were in order, and changes were worse than predicting none. A melt compensates each charge and these cells don't, and the errors follow the defect's charge, by about 1 eV for each unit.", "definitions": "A level is the Fermi level at which two relaxed charges are equal in energy, whatever barrier lies between them. A vertical level keeps the atoms of its first charge, and has no attraction between electron and hole. Each method's edges are its own highest filled and lowest empty levels of the same cell with nothing added. They can be tail states, and they and the film's own traps can lie on the miscoordinated atoms that a fast quench leaves. U is the level at which a charge gains an electron less that at which it loses one. It is given only at sites where every carrier is on or beside the defect, and the spin on the Ba changes in both steps with no bond between anions made or broken, so its mean needn't be the difference of the mean levels. A carrier counts as spread if under about half of it lies in a sphere of 15 atoms' volume. So small a cell can't hold a shallow, hydrogen-like state. A state with no unpaired electron is spin-restricted. Each method has its own state of each charge, which is the lowest that it found, except that one with a spread carrier has to be 0.7 eV lower to count, and one with a carrier trapped elsewhere 0.5 eV. Charges that weren't tried can be lower, as the film itself can trap further carriers. A bond is any contact within 0.45 Å of the covalent radii's sum that no third atom bridges at over 80°. Formation energies have the Fermi level at the method's own valence edge, and exchange atoms with bcc Ba and fcc Sr. They leave out what the glass itself gained, where undoing the defect shows a gain. If the Ba held all the change, its formal valence would be the charge plus 2. An atom's spin or share is that in its Voronoi cell.", "charges_tried": ["+1", "0", "−1"], "site": "6 of 6", "place_angstrom": [8.36, 4.29, -0.25], "bonds_of_the_Sr_that_was_there_in_r2scan": "O at 2.48, O at 2.49, O at 2.49, O at 2.59, O at 2.59, O at 2.73 Å", "the_host_cells_atoms_by_number_of_bonds_in_r2scan": {"O": {"3": 15, "4": 42, "5": 6}, "Sr": {"6": 11, "7": 8, "8": 1, "9": 1}, "Ti": {"4": 4, "5": 14, "6": 3}}, "structure_before_relaxing_made_from_the_r2scan_host": {"lattice_angstrom": [[11.464, -0.147, -0.447], [-0.154, 11.948, -0.421], [-0.447, -0.413, 11.428]], "positions_angstrom": {"O1": [4.31, 3.38, 9.36], "O2": [9.69, 2.87, 1.45], "O3": [8.08, 9.52, 4.26], "O4": [0.43, 6.87, 7.25], "O5": [6.58, 5.36, 3.87], "O6": [7.07, 0.87, 1.46], "O7": [7.52, 3.92, 6.36], "O8": [5.19, -0.93, 2.92], "O9": [7.19, 2.65, 3.82], "O10": [8.88, 6.12, 5.21], "O11": [7.05, 2.69, 9.05], "O12": [3.0, 1.27, 5.42], "O13": [4.78, 1.73, 2.46], "O14": [0.93, 8.01, 1.34], "O15": [8.18, -0.38, 10.66], "O16": [4.66, 0.26, 7.65], "O17": [10.14, 4.43, 7.77], "O18": [1.79, -0.39, 3.72], "O19": [7.83, 6.13, 10.12], "O20": [3.42, 10.36, 5.35], "O21": [0.75, 3.83, 2.87], "O22": [0.67, 9.39, 8.2], "O23": [5.13, 7.46, 9.71], "O24": [3.5, 4.39, 2.93], "O25": [7.54, 9.97, 1.96], "O26": [10.21, 2.98, 10.03], "O27": [7.76, 8.87, 10.9], "O28": [2.24, 0.09, 9.33], "O29": [3.18, 11.22, 0.6], "O30": [6.79, 10.86, 7.37], "O31": [3.06, 5.73, 0.04], "O32": [0.88, 8.82, 4.51], "O33": [1.3, 3.81, 8.76], "O34": [4.83, 3.07, 6.74], "O35": [3.97, 6.83, 6.81], "O36": [10.84, 1.75, 5.72], "O37": [5.46, 8.34, 3.36], "O38": [3.59, 8.27, 0.69], "O39": [1.95, 7.58, 9.74], "O40": [10.67, 0.25, 8.13], "O41": [9.93, 7.79, 8.66], "O42": [2.42, 6.94, 3.24], "O43": [9.62, 3.89, 3.94], "O44": [1.74, 13.85, 0.25], "O45": [2.19, 4.71, 5.31], "O46": [6.28, 3.77, 1.0], "O47": [10.16, 11.2, 3.99], "O48": [0.96, -0.41, 6.83], "O49": [0.28, 11.16, 10.4], "O50": [0.02, 6.1, 3.89], "O51": [5.96, 10.94, -0.27], "O52": [9.46, 11.41, 1.33], "O53": [9.42, 10.22, 6.47], "O54": [11.48, 5.94, 9.88], "O55": [5.78, 5.48, 8.02], "O56": [9.65, 5.66, 1.39], "O57": [6.95, 8.0, 7.32], "O58": [5.99, 10.86, 4.99], "O59": [8.29, 12.49, 5.51], "O60": [6.77, 7.04, 0.91], "O61": [4.46, 1.14, -0.2], "O62": [4.41, 9.28, 7.78], "O63": [10.13, 8.52, 2.48], "Sr64": [3.89, 3.49, 0.31], "Sr65": [10.22, 7.59, -0.14], "Sr66": [6.01, 0.56, 9.74], "Sr67": [2.36, 1.96, 3.14], "Sr68": [8.29, 5.99, 7.67], "Sr69": [3.59, 9.28, 10.15], "Sr70": [4.72, 6.38, 1.99], "Sr71": [8.01, 7.13, 2.96], "Sr72": [2.77, 2.01, 7.79], "Sr73": [3.09, 5.48, 8.91], "Sr74": [3.0, 9.61, 2.59], "Sr75": [2.31, 8.43, 6.42], "Sr76": [10.79, 1.31, -0.15], "Sr77": [4.66, 5.04, 5.36], "Sr78": [9.36, 1.48, 3.55], "Sr79": [5.55, 1.36, 5.23], "Sr80": [10.24, 8.23, 5.43], "Sr81": [8.5, 9.7, 8.68], "Sr82": [-0.11, 4.65, 6.13], "Sr83": [9.02, 2.29, 7.72], "Ti84": [6.25, 9.88, 3.34], "Ti85": [-0.22, 4.34, 9.6], "Ti86": [1.97, 5.11, 3.6], "Ti87": [6.66, 7.31, 10.78], "Ti88": [2.22, 7.31, 0.08], "Ti89": [5.35, 7.49, 7.83], "Ti90": [0.61, 7.66, 3.21], "Ti91": [0.2, 7.6, 8.84], "Ti92": [10.5, 12.01, 5.73], "Ti93": [10.42, 4.31, 2.32], "Ti94": [2.57, 0.51, -0.16], "Ti95": [5.1, 0.06, 1.31], "Ti96": [4.94, 10.64, 6.63], "Ti97": [9.34, 10.14, 2.73], "Ti98": [2.25, -0.34, 5.41], "Ti99": [7.82, 10.8, 5.8], "Ti100": [5.7, 3.65, 8.21], "Ti101": [0.48, 11.2, 8.55], "Ti102": [7.86, 11.07, 0.25], "Ti103": [7.96, 4.55, 4.74], "Ti104": [6.44, 2.46, 2.19], "Ba105": [8.36, 4.29, -0.25]}}, "gap_in_hse06_ev": 4.64, "gap_in_r2scan_ev": 3.29, "levels": [{"charges": "+1/0", "above_valence_edge_in_hse06_ev": 0.84, "below_conduction_edge_in_hse06_ev": 3.8, "above_valence_edge_in_r2scan_ev": 0.09, "notes_on_hse06": ["Here a carrier lies mainly on the film's atoms beyond the defect's first neighbours at charge +1, in a trap that the film has anyway or that the defect made."]}, {"charges": "0/−1", "above_valence_edge_in_hse06_ev": 3.96, "below_conduction_edge_in_hse06_ev": 0.68, "above_valence_edge_in_r2scan_ev": 3.25, "notes_on_hse06": ["Here a carrier lies mainly on the film's atoms beyond the defect's first neighbours at charge −1, in a trap that the film has anyway or that the defect made."]}], "states_in_hse06": [{"charge": "+1", "unpaired_electrons": 1, "carriers": "some trapped elsewhere in the film", "lowest_of_the_charges_tried_at_fermi_levels": "below 0.84 eV", "formation_energy_in_r2scan_ev": 0.12, "correction_included_in_hse06_ev": 0.2, "bonds_of_the_added_Ba": "O at 2.59, O at 2.60, O at 2.60, O at 2.71, O at 2.71, O at 2.90, O at 3.23 Å", "atoms_with_most_spin": [{"atom": "O10", "spin": 0.9, "from_the_added_atom_angstrom": 5.7, "bonds": "Ti at 2.14, Sr at 2.58, Sr at 2.65, Sr at 2.65 Å"}], "other_minima": [{"uncorrected_energy_over_this_in_hse06_ev": 0.8, "unpaired_electrons": 1}], "unpaired_electrons_tried_in_either_method": [1], "starts": {"HSE06": 3, "r²SCAN": 9}, "largest_force_ev_per_angstrom": 0.015, "relaxed_positions_of_atoms_that_moved_over_0.15_angstrom": {"O2": [9.78, 2.92, 1.57], "O46": [6.15, 3.76, 1.12], "Sr80": [10.34, 8.39, 5.38], "Sr82": [0.03, 4.56, 6.23], "Ti103": [7.86, 4.36, 4.68]}}, {"charge": "0", "unpaired_electrons": 0, "lowest_of_the_charges_tried_at_fermi_levels": "above 0.84 eV and below 3.96 eV", "formation_energy_in_r2scan_ev": 0.21, "bonds_of_the_added_Ba": "O at 2.59, O at 2.59, O at 2.60, O at 2.71, O at 2.72, O at 2.92, O at 3.25 Å", "unpaired_electrons_tried_in_either_method": [0], "starts": {"HSE06": 1, "r²SCAN": 8}, "largest_force_ev_per_angstrom": 0.038, "relaxed_positions_of_atoms_that_moved_over_0.15_angstrom": {"O46": [6.12, 3.79, 1.12]}}, {"charge": "−1", "unpaired_electrons": 1, "carriers": "some trapped elsewhere in the film", "lowest_of_the_charges_tried_at_fermi_levels": "above 3.96 eV", "formation_energy_in_r2scan_ev": 3.46, "correction_included_in_hse06_ev": 0.02, "bonds_of_the_added_Ba": "O at 2.58, O at 2.59, O at 2.61, O at 2.71, O at 2.71, O at 2.89 Å", "atoms_with_most_spin": [{"atom": "Ti92", "spin": 0.82, "from_the_added_atom_angstrom": 6.9, "bonds": "O at 1.81, O at 2.02, O at 2.04, O at 2.15, O at 2.17, O at 2.34 Å"}], "unpaired_electrons_tried_in_either_method": [1], "starts": {"HSE06": 2, "r²SCAN": 12}, "largest_force_ev_per_angstrom": 0.019, "relaxed_positions_of_atoms_that_moved_over_0.15_angstrom": {"O28": [2.23, 0.24, 9.4], "O40": [10.64, 0.15, 8.31], "O46": [6.15, 3.79, 1.11], "O48": [1.06, -0.38, 6.95], "Sr81": [8.6, 9.83, 8.67]}}]}